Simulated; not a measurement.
{"formula": "CsNpSiS4", "space_group": "P-1", "property": "magnetic ground state among collinear orders", "method": {"name": "r²SCAN+rVV10", "program": "dft", "known_error": "On compounds of Ce, Yb and the actinides in our tests, it told rightly whether a magnet has a net moment or is an antiferromagnet in 29 of 41, and gave moments to 30 of 43 that have no magnetic order."}, "notes": ["The moments are spins alone, and a site's is that within a sphere whose radius is about 0.4 of its atom's shortest bond.", "The values with spin–orbit coupling rest on a further run, with no atom moved and the spins started along c. All the others leave it out. A small change in an actinide's spin doesn't show that the coupling matters little.", "A partly filled 5f shell has several states in r²SCAN, and a calculation can end in one that is up to 0.1 eV per atom above the lowest, with another gap and another ranking of the magnetic orders. An order of the 5f electrons can distort a crystal far more here than it really does: in our tests it strained a cubic one by 3.5%.", "The moments on neptunium are the spins alone, without the orbital moment, which opposes the spin and is usually as large or larger. The real moments on neptunium, and their order, may be quite different, or they may vanish.", "r²SCAN puts the filled 5f levels of neptunium too high and the empty ones too low, so the real gap may be much wider than r²SCAN's.", "With spin–orbit coupling a gap in r²SCAN+rVV10 is usually too narrow, so it needn't be nearer the real one than the gap without."], "caution": "Some of these results are doubtful; see the notes after them.", "values": {"magnetic_order": "antiferromagnetic", "kind_of_order_is_decided_in_this_method": false, "net_moment_μB_per_formula_unit": 0.0, "site_moments_μB": {"Np": [3.7, -3.7]}, "with_spin_orbit": {"sizes_of_spin_moments_μB": {"Np": 3.56}}, "without_it_on_the_same_k_points": {"sizes_of_spin_moments_μB": {"Np": 3.7}}, "list_of_orders_from_another_structure_or_filling": [{"order": "spins opposed in half of the Np–Np pairs at 4.28 Å, half at 5.04 Å, none at 6.31 Å, all at 6.65 Å and half at 8.83 Å", "energy_meV_per_magnetic_atom": -143}, {"order": "spins opposed in half of the Np–Np pairs at 4.28 Å, half at 5.04 Å, all at 6.31 Å, all at 6.65 Å and half at 8.83 Å", "energy_meV_per_magnetic_atom": -142}, {"order": "spins opposed in none of the Np–Np pairs at 4.28 Å, none at 5.04 Å, none at 6.31 Å, none at 6.65 Å and all at 8.83 Å", "energy_meV_per_magnetic_atom": -1.5}, {"order": "spins opposed in none of the Np–Np pairs at 4.28 Å, all at 5.04 Å, all at 6.31 Å, none at 6.65 Å and none at 8.83 Å", "energy_meV_per_magnetic_atom": -0.9}, {"order": "parallel spins", "energy_meV_per_magnetic_atom": 0}, {"order": "the ground state's order (spins opposed in all of the Np–Np pairs at 4.28 Å, all at 5.04 Å, none at 6.31 Å, none at 6.65 Å and all at 8.83 Å)", "energy_meV_per_magnetic_atom": 9.7}]}, "structure": {"cell": {"a": 6.406, "b": 6.714, "c": 9.404, "alpha": 89.72, "beta": 70.39, "gamma": 85.38}, "sites": [["Cs", "2i", 0.2207, 0.2507, 0.0654], ["Np", "2i", 0.2718, 0.2809, 0.544], ["Si", "2i", 0.2954, 0.7477, 0.3264], ["S", "2i", 0.0968, 0.7609, 0.1882], ["S", "2i", 0.0978, 0.7289, 0.558], ["S", "2i", 0.473, 0.5092, 0.7183], ["S", "2i", 0.4967, 0.9913, 0.3005]], "relaxed_in": "r²SCAN+rVV10", "starting_structure": "a calculated one from the Alexandria database"}, "ground_state": {"method": "r²SCAN+rVV10", "program": "dft", "energy_above_hull_meV_per_atom": 0}, "notes_on_the_results": {"notes": ["The lowest orders lie so close that the rougher and the final runs rank them differently, so the kind of order isn't decided.", "By their coarse meshes of k-points, the list's energies can be several meV off.", "The crystal's relaxation began in space group P2_1/m with 14 atoms in the primitive cell, and didn't keep that symmetry.", "Spins are opposed in all of the Np–Np pairs at 4.20 Å and in all at 4.48 Å. The spins form alternating (010) layers, 2.9 to 3.8 Å apart.", "This is the lowest state found from ten collinear starts. The list's distances and energies, per Np, are from rougher runs with fewer k-points, on the structure to which parallel spins first relaxed. With the two compared states relaxed and with the full k-points, this state lies 1.1 meV per Np below parallel spins. The list leaves out further states, from +0.8 up.", "This order ends lower than in the list, after a relaxation that strains the crystal by up to 5.4% and shifts atoms by up to 0.21 Å.", "Parallel spins gain 171 meV per Np by a distortion that changes the crystal's symmetry, to which an opposed order led, and the comparison allows for that. Much of that gain may come from another filling of the f orbitals, and not from the atoms' moves.", "The list is from before parallel spins gained 171 meV per Np, so its differences hold much of that gain, and aren't couplings of the spins."]}}